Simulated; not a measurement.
{"formula": "VNiRuGa", "space_group": "I-4m2", "property": "plasma frequency and Fermi velocity", "method": {"name": "r²SCAN", "program": "The DFT code and BoltzTraP2 26.3.1", "known_error": "In our tests on 28 metals, its plasma frequencies missed the measured ones by 13% in the median and were mostly too high, most of all in the magnets Fe and FeSn, at 1.7 and 2.6 times the measured."}, "notes": ["BoltzTraP2 interpolated the bands from 905 irreducible k-points. The sums over the Fermi surface are at 300 K, without spin–orbit coupling. The plasma frequency is Drude's, unscreened. All electrons are taken to have one mean free path λ, which isn't calculated. Correlations that make electrons heavier are left out."], "structure": {"cell": {"a": 3.832, "c": 6.902}, "sites": [["V", "2a", 0, 0, 0], ["Ni", "2c", 0, 0.5, 0.25], ["Ru", "2d", 0, 0.5, 0.75], ["Ga", "2b", 0, 0, 0.5]], "relaxed_in": "r²SCAN", "starting_structure": "a calculated one from the Alexandria database"}, "values": {"plasma_frequency_eV": 1.25, "rms_fermi_velocity_1e5_m_per_s": 1.72, "resistivity_times_mean_free_path_1e-16_ohm_m2": 63.2, "lowest_plasma_frequency_eV": 0.94, "highest_plasma_frequency_eV": 1.71, "resistivity_times_mean_free_path_along_best_axis_1e-16_ohm_m2": 33.8, "resistivity_times_mean_free_path_along_worst_axis_1e-16_ohm_m2": 112}, "ground_state": {"method": "r²SCAN", "program": "dft", "energy_above_hull_meV_per_atom": 59, "magnetic_order": "none"}, "notes_on_the_results": {"notes": ["The plasma frequency is 0.94 eV in the ab plane and 1.71 along c, with a root mean square of 1.25. On their own k-mesh, these sums have 0.25 states per eV and atom at the Fermi level.", "The resistivity times λ is 112 × 10⁻¹⁶ Ω m² in the ab plane and 33.8 along c, with a harmonic mean of 63.2."]}, "run_times": {"this_property": ["r²SCAN single point with band energies, 5 runs (4 atoms, 800 k-points): from 15 s (bands at 163 k-points) to 26 s (bands at 905 k-points) on 4 vCPUs (AMD EPYC), summing to 90 s.", "BoltzTraP2, band interpolation and Boltzmann transport, 3 runs (4 atoms, 5 bands): from 6 s (163 irreducible k-points) to 11 s (905 irreducible k-points) on 4 vCPUs (AMD EPYC), summing to 23 s.", "Together these used 7.5 vCPU-minutes."]}}